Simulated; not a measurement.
{"formula": "Y2GaSi2", "space_group": "P4/mbm", "property": "optical response and colour of a metal", "method": {"name": "r²SCAN", "program": "dft", "known_error": "In our tests on 21 metals, its reflectance near 633 nm missed the measured one by 4 percentage points in the median, but by 19 to 28 in copper, TiN and AuAl₂, and in an earlier test by 38 in VN."}, "notes": ["The spectrum is that of independent particles, without local fields or spin–orbit coupling. The free electrons' damping isn't calculated, but taken as 0.1 eV. The transitions between bands are smeared by 0.1 eV, and their lifetimes, which would smooth peaks and dips, are left out.", "A reflectance is a flat surface's at normal incidence, and the colour is that of its mirror reflection in daylight. They and ε are means over polarisations. The film is free-standing and has that mean ε, and the sunlight is AM1.5G. The sphere is far smaller than the wavelength, and a value for a range is a mean over photon energy. The dip is the lowest clear local minimum from 390 to 750 nm, and its place is only rough.", "The lowest plasmon is taken as the first energy at which ε₁ rises through zero with an ε₂ under 2, or under 5 if that zero is sharp. The strongest peak of energy loss can lie far higher. Over 8 eV ε₁ often grazes zero, so the plasmon can be many eV wide, and another zero could have counted. Its energy hasn't been tested against measurement."], "caution": "The crystal's structure or ground state is in some doubt; see the notes after the results.", "structure": {"cell": {"a": 6.971, "c": 4.229}, "sites": [["Y", "4g", 0.1801, 0.6801, 0], ["Ga", "2b", 0, 0, 0.5], ["Si", "4h", 0.3808, 0.8808, 0.5]], "relaxed_in": "r²SCAN", "starting_structure": "a calculated one from the Alexandria database"}, "values": {"unscreened_plasma_energy_of_free_electrons_eV": 3.94, "least_unscreened_plasma_energy_over_polarisations_eV": 3.66, "polarisation_of_plasmon_and_onset": "across c", "lowest_plasmon_eV": 14.95, "interband_onset_eV": null, "reflectance_percent": {"450 nm": 51, "550 nm": 56, "633 nm": 54, "650 nm": 54}, "permittivity_at_633_nm": {"ε1": 6.2, "ε2": 23}, "dip_in_reflectance": {"wavelength_nm": 450, "reflectance_percent": 51}, "interband_ε2": {"0.5 eV": 38, "0.75 eV": 35, "1 eV": 27, "1.25 eV": 23, "1.5 eV": 22, "2 eV": 23, "3 eV": 19, "5 eV": 8.2}, "colour_CIELAB": {"L*": 79, "a*": -4, "b*": 2, "C*": 4}, "sunlight_absorbed_by_an_opaque_piece_percent": 44, "daylight_through_a_10_nm_film_percent": 17, "width_of_hyperbolic_range_eV": 0.0, "absorption_of_a_small_sphere_in_water_um2_per_um3": {"400 to 700 nm": 12, "700 to 1350 nm": 5.2}, "mean_interband_ε2_from_800_to_2500_nm": 28}, "ground_state": {"method": "r²SCAN", "program": "dft", "energy_above_hull_meV_per_atom": 66, "magnetic_order": "none"}, "notes_on_the_results": {"notes": ["The free electrons' plasma energy is 3.94 eV (4.1 across c and 3.7 along c). The plasmon is given for light polarised across c, where the crystal conducts best. That polarisation's ε₁ first rises through zero at 1.02 eV, but with an ε₂ of 30 that is too damped to count as a plasmon. The lowest zero that is sharp, or has little loss, is the plasmon at 14.95 eV.", "Up to 8 eV, the mean ε₂ of the transitions between bands has a local peak of 27 at 2.3 eV. For light polarised across c, the ε₂ of the transitions between bands is already over 1 at 0.3 eV, the lowest energy that is looked at, so no onset is given. A clear window, in which it stays under 1 just above the plasmon, is looked for only where the plasmon lies under 5 eV.", "At 633 nm, by axis, ε is 10 + 25i across c and −1.7 + 20i along c. Depending on the polarisation, it reflects 53% across c and 55% along c, a contrast of 2 points.", "The absorption of a small sphere of it in water has no strong, clear peak between 0.5 and 5 eV, but rises to 67 μm² per μm³ by 5 eV. The sphere's plasmon needs ε₁ near −3.5 and a small ε₂.", "From 2.65 eV to 4.91 eV, ε₁ is negative for one polarisation and positive for another, and that is the widest of several such stretches. But to count as hyperbolic it has to be larger in size than ε₂ in both, and no such range is 0.05 eV wide. Within that stretch it comes nearest at 3.44 eV, where ε is −9.8 + 17i across c and 3.6 + 10i along c.", "The remaining notes are on the crystal's structure and ground state.", "Another structure of this formula, one built by analogy with a form of Y₂AlSi₂, in space group Immm, lies 16 meV per atom below the crystal."]}, "run_times": {"this_property": ["r²SCAN single point with independent-particle optics (10 atoms, 300 k-points, 150-point k-mesh for the optics, 124 bands, k·p interpolation between the k-points): 65 s on 4 vCPUs (AMD EPYC)."]}}